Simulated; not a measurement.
{"formula": "Y6Sn2ON", "space_group": "Fm-3m", "property": "electric field gradients and quadrupole couplings", "method": {"name": "r²SCAN", "program": "dft", "known_error": "In our tests on 74 crystals, 83 quadrupole couplings of various elements lay typically 10% from the measured ones, and within 25% four times in five, though small ones can be far off."}, "notes": ["The gradients are for atoms at rest. Vzz is the tensor's principal value of largest size.", "Spin–orbit coupling is left out, which can move the gradients at and beside Sn. In our tests it moved some heavy elements' by next to nothing, and Bi's in Bi₂Se₃ by over half."], "values": {"sites": {"Y": {"Vzz_1e21_V_per_m2": -11.0, "asymmetry": 0.0, "Vzz_axis": "along ⟨100⟩ (along its bonds to N and O)"}, "Sn": {"Vzz_1e21_V_per_m2": 0.0}, "O": {"Vzz_1e21_V_per_m2": 0.0}, "N": {"Vzz_1e21_V_per_m2": 0.0}}}, "structure": {"cell": {"a": 9.547}, "sites": [["Y", "24e", 0.2521, 0, 0], ["Sn", "8c", 0.25, 0.25, 0.25], ["O", "4a", 0, 0, 0], ["N", "4b", 0.5, 0.5, 0.5]], "relaxed_in": "r²SCAN", "starting_structure": "a calculated one from the Alexandria database"}, "ground_state": {"method": "r²SCAN", "program": "dft", "energy_above_hull_meV_per_atom": 113, "magnetic_order": "none"}, "notes_on_the_results": {"notes": ["Among the atoms of Y, Vzz lies along 3 different directions."]}, "run_times": {"this_property": ["r²SCAN single point with electric field gradients, 2 runs (10 atoms): 13 s (1,024 k-points) and 17 s (12×12×12 k-mesh) on 4 vCPUs (AMD EPYC)."]}}